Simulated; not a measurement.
{"formula": "CsAg5Te3", "space_group": "P4_2/mnm", "property": "an insulator's optical gap, which is its quasiparticle gap less the exciton's binding", "method": {"name": "G₀W₀ with the Wannier–Mott model, starting from the crystal as relaxed in r²SCAN+rVV10", "program": "dft", "as_run": ["Optical gap by G₀W₀, with the Wannier–Mott model in place of the Bethe–Salpeter equation, in the DFT code, from r²SCAN's states on its structure from r²SCAN+rVV10. Spin–orbit coupling, phonons and the ions' screening are left out."], "by_quantity": ["optical gap: G₀W₀ and the Wannier–Mott model, for the lowest exciton, which may be dark or indirect; with the binding by the Wannier–Mott model"], "in_general": "The lowest singlet exciton's binding energy is taken off G₀W₀'s gap from r²SCAN. Spin–orbit coupling, phonons and the ions' screening are left out. The result missed 45 measured optical gaps above 3 eV by 0.4 eV on average, against HSE06's 0.8. It averaged 0.3 eV too low above 5 eV. Those tests extrapolated the basis, where this calculation takes the DFT code's correction for it, and their errors needn't hold where compact d or f levels form a band edge. The DFT code calculates the quasiparticle levels and solves the equation. Our own scripts extrapolate both in k-points, apply the DFT code's correction for the incomplete basis, subtract the binding from the gap, and use the Wannier–Mott formula for an exciton that is too wide.", "caveats": ["No parameter was fitted to measurement, but r²SCAN is G₀W₀'s usual start here because it came nearest to measured gaps in tests, which may have included this crystal."]}, "notes": ["Optical gap by G₀W₀, with the Wannier–Mott model in place of the Bethe–Salpeter equation, in the DFT code, from r²SCAN's states on its structure from r²SCAN+rVV10. Spin–orbit coupling, phonons and the ions' screening are left out."], "caution": "Some of these results are doubtful; see the notes after them.", "values": {"optical_gap_by_G₀W₀_and_the_Wannier–Mott_model_in_eV": "0.55 (with the binding by the Wannier–Mott model)", "energy_of_the_lowest_direct_exciton_by_G₀W₀_and_the_Wannier–Mott_model_in_eV": 0.55, "excess_of_the_least_direct_gap_over_the_band_gap_by_G₀W₀_before_the_exciton_in_eV": 0, "binding_energy_of_the_exciton_that_the_optical_gap_counts_in_eV": "0.01 (by the Wannier–Mott model)", "band_gap_by_G₀W₀_before_the_exciton_in_eV": 0.56, "is_found_to_have_a_dark_or_weak_lowest_exciton_with_no_bright_line_within_0.4_eV_(counted_as_no_if_its_brightness_isn't_calculated)": false}, "structure": {"cell": {"a": 14.619, "c": 4.547}, "sites": [["Cs", "4f", 0.1114, 0.1114, 0], ["Ag", "4g", 0.1802, 0.8198, 0], ["Ag", "8i", 0.0143, 0.3977, 0], ["Ag", "8i", 0.211, 0.415, 0], ["Te", "4f", 0.3998, 0.3998, 0], ["Te", "8i", 0.1765, 0.6146, 0]], "relaxed_in": "r²SCAN+rVV10", "starting_structure": "a measured one from the Crystallography Open Database"}, "notes_on_the_results": {"notes": ["Band gap by G₀W₀: 0.56 eV, direct, at Γ.", "The bands' curvature at r²SCAN's least direct gap suggests an exciton with a radius of 48 Å, too wide for the equation's k-meshes, so the equation wasn't tried. The Wannier–Mott model stands in, with r²SCAN's masses and an electronic permittivity of 9.94 by perturbation theory. It gives a binding energy of 0.01 eV. The exciton's brightness isn't calculated.", "Optical gap: 0.55 eV, with a numerical error of about 0.26 eV. That error's share from the basis isn't measured for this crystal, but is taken as 40% of G₀W₀'s correction for it, and at least 0.25 eV.", "In r²SCAN the edge states lie only 0.20 eV apart, which screens too strongly, so one step of GW from it is unreliable.", "The compact d levels of Ag converge very slowly with the basis in GW, so where they form a band edge, the gap rests on the DFT code's correction for that basis, and may be off by a few tenths of an eV. Spin–orbit coupling narrows r²SCAN's gap by 0.10 eV, which isn't included."], "on_the_method": {"caveats": ["The bands' curvature at r²SCAN's least direct gap suggests an exciton with a radius of 48 Å, too wide for the equation's k-meshes, so the equation wasn't tried. The Wannier–Mott model stands in, with r²SCAN's masses and an electronic permittivity of 9.94 by perturbation theory. It gives a binding energy of 0.01 eV.", "The compact d levels of Ag converge very slowly with the basis in GW, so where they form a band edge, the gap rests on the DFT code's correction for that basis, and may be off by a few tenths of an eV."], "uncertainty_of_the_calculation": {"optical gap": "0.26 eV"}}}, "run_times": {"this_calculation": ["G₀W₀@r²SCAN quasiparticle energies with their ground state (36 atoms, 3 k-points, 2,511 bands, 100 eV screening cutoff): 95 s on 16 vCPUs (AMD EPYC).", "G₀W₀@r²SCAN quasiparticle energies with their ground state (36 atoms, 6 k-points, 2,511 bands, 100 eV screening cutoff): 2.9 min on 60 vCPUs (AMD EPYC).", "G₀W₀@r²SCAN quasiparticle energies without the basis correction, with their ground state (36 atoms, 6 k-points, 2,511 bands, 100 eV screening cutoff): 7.9 min on 16 vCPUs (Intel Xeon).", "G₀W₀@r²SCAN quasiparticle energies with the basis correction, with their ground state (36 atoms, 6 k-points, 1,540 bands, 101 eV screening cutoff): 5.3 min on 16 vCPUs (Intel Xeon).", "r²SCAN+rVV10 single point with band energies (36 atoms, 32 k-points, bands at 2 k-points): 28 s on 16 vCPUs (Intel Xeon).", "r²SCAN single point (36 atoms, 12 k-points): 41 s on 4 vCPUs (AMD EPYC).", "r²SCAN single point (36 atoms, 40 k-points): 25 s on 16 vCPUs (AMD EPYC).", "r²SCAN single point with band energies, 4 runs (36 atoms): from 27 s (32 k-points, bands at 3 k-points) to 53 s (40 k-points, bands at 53 k-points) on 16 vCPUs, summing to 2.5 min.", "r²SCAN DFPT permittivity and Born charges with their ground state (36 atoms, 108 k-points, 720-point k-mesh for the field's response in a reduced basis): 2.6 h on 32 vCPUs (Intel Xeon).", "r²SCAN+SOC single point with band energies, 2 runs (36 atoms, 16 k-points): 84 s (bands at 8 k-points) and 3.1 min (with a search for the band edges over many further k-points) on 16 vCPUs (AMD EPYC).", "Together these used 91 vCPU-hours."]}}